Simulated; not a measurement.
{"formula": "BaCu(CO3)F2", "space_group": "Pbcm", "property": "vacancy", "of": {"defect": "F vacancy", "charge": 0}, "method": {"name": "r²SCAN supercell, relaxed in a fixed cell", "program": "dft", "known_error": "In 25 pure metals the vacancy's energy was 0.3 eV from the measured one on average and up to 1.1 eV off, and five vacancies other than O's in compounds with a gap were 0.2 to 1.1 eV too low; no alloy or metallic compound was checked, and of magnetic compounds only two oxides, whose O vacancies were 0.3 and 0.9 eV too high."}, "notes": ["It is in a ferromagnetic supercell of 128 atoms that repeats every 12.8 Å.", "In the compound the chemical potential of F is at most its element's, and wherever it is lower, the vacancy costs less by as much.", "Only the neutral defect was calculated, though in a crystal with a gap a charged one may cost less.", "The remaining notes are on the crystal's structure and ground state.", "r²SCAN can choose the wrong magnetic order, or give one to a crystal that really has none."], "caution": "The crystal's structure or ground state is in some doubt; see the notes after the results.", "values": {"formation_energy_with_its_atom_put_in_its_element_eV": 4.01, "the_same_with_no_atom_moved_eV": 4.47, "element_as": "F₂ molecules", "change_of_net_moment_muB": -1.0}, "structure": {"cell": {"a": 4.91, "b": 8.521, "c": 9.537}, "sites": [["Ba", "4c", 0.2262, 0.25, 0], ["Cu", "4d", 0.256, 0.5868, 0.25], ["C", "4d", 0.2908, 0.9165, 0.25], ["O", "4d", 0.1185, 0.803, 0.25], ["O", "4d", 0.2105, 0.0577, 0.25], ["O", "4d", 0.4509, 0.3847, 0.25], ["F", "8e", 0.2605, 0.5854, 0.0495]], "relaxed_in": "r²SCAN", "starting_structure": "a measured one from the Crystallography Open Database"}, "ground_state": {"method": "r²SCAN", "program": "dft", "energy_above_hull_meV_per_atom": 0, "magnetic_order": "ferromagnetic", "kind_of_order_is_decided_in_this_method": false}, "notes_on_the_results": {"notes": ["Relaxing moves the nearest atom, Cu, by 0.07 Å inwards.", "The crystal's gap in r²SCAN is 1.23 eV, and the vacancy leaves 3.0 electrons in it, about 0.5 eV above the valence band (from 0.3 to 0.7 eV in this cell), and 1.0 electrons in levels about 0.2 eV under the conduction band. Further filled levels lie up to about 0.2 eV above the valence band. In so small a cell, the vacancy's energy can lie 0.5 eV from a lone one's.", "A learned potential (PET-OMat) gave DFT its first guess, and found no other low minimum by pushing the atoms around this vacancy.", "The remaining notes are on the crystal's structure and ground state.", "The magnetic order is undecided, since the lowest states are too close to rank with confidence.", "Without a U, the gap in r²SCAN of a compound with moments on an open d shell can be several times too narrow."]}, "run_times": {"this_property": ["The learned potential PET-OMat, relaxations of a supercell with a vacancy (127 atoms, 1 defect position): 3.0 min on 16 vCPUs (AMD EPYC).", "r²SCAN relaxation in a fixed cell, 2 runs (4 k-points, spin-polarised): 2.1 min (128 atoms, 5 steps) and 2.7 min (127 atoms, 8 steps) on 16 vCPUs (Intel Xeon).", "r²SCAN single point, 4 runs (spin-polarised): from 52 s (32 atoms, 64 k-points) to 4.7 min (127 atoms, 16 k-points) on 16 vCPUs (Intel Xeon), summing to 9.0 min.", "r²SCAN single point (32 atoms, 16 k-points, spin-polarised): 24 s on 4 vCPUs (Intel Xeon).", "Together these used 4.5 vCPU-hours.", "Its runs, timed or not, include those on the perfect crystal, but not any shared ones behind its element's energy."]}}